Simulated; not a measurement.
{"material": "amorphous Sc₀.₅Si₀.₅O₁.₀₇N₀.₄₆ on GaN", "family": "amorphous insulators on GaN and silicon carbide", "design": {"channel": "GaN", "host": "Si", "guest": "Sc", "share": 0.5, "nitrogen": 0.3}, "what": "band alignment of amorphous Sc₀.₅Si₀.₅O₁.₀₇N₀.₄₆ on GaN(0001)", "method": "The line-up is the mean of 10 stacks in r²SCAN, and the insulator's edges are the median of 6 vibrating cells in dielectric-dependent PBE0. All were quenched with the learned potential PET-MAD. The channel's edges are HSE06's, with spin–orbit coupling. The code is our DFT code, but for the channel's lattice and spin–orbit shift and the permittivity, which are VASP's. The interfaces are abrupt, with no interlayer. A stack has a gap if r²SCAN gives it over 0.3 eV at its one k-point. The others are averaged in, and the barriers are unsound if they are the majority. The optical permittivity is from r²SCAN in VASP.", "check_against_measurements": {"summary": "Barriers for holes were compared with 18 photoemission values from three groups, mostly of simple oxides on GaN. A change of insulator within one group's values was 0.63 eV off, against 1.03 eV for predicting no change, but among the metal oxides alone it was hardly better than predicting no change. Barriers for electrons failed the same check (1.6 eV off, no better than no change), and oxynitrides, the interface's own dipole and the other properties are unchecked.", "properties": {"barrier for holes": {"bar": "missed, with an error in a change of 0.63 eV, where 0.5 was allowed and predicting no change gives 1.03", "least_change_taken_as_resolved": "0.65 eV"}}, "failed": {"barrier for electrons": "an error in a change of 1.63 eV, against a bar of 0.50 and 1.60 for predicting no change"}}, "known_limit": "Against 12 measured cases on GaN and SiC, ten of this method's conduction edges were within about 0.8 eV, as often high as low. MgO's was about 3 eV too low, and that of an oxide of Al and Ti 1.5 eV too high. So a change in the barrier for electrons between insulators was no better than predicting none.", "caveats": ["By our own rule, a cell is partly crystallised if its cations' strongest Bragg peak is over half a perfect crystal's. Glassy ones have 0.15 to 0.4 of it, and some lie between.", "The hybrid's gaps of these glasses can miss those of real films by about 2 eV either way. Silica's is 9.9 eV against a measured 8.9 (Afanas'ev and Stesmans, 2000), and MgO's barriers on GaN are 2.3 eV for holes and 0.1 for electrons, against a measured 1.2 and 2.8 (Supardan and colleagues, 2019)."], "against_photoemission": "This very pair wasn't compared. In the check's SiO₂ on GaN, the barrier for holes is within 0.1 eV of the median of 2 series of measurements (whose values span 1.2 eV). Nitrogen moves the valence edge, and this design may miss by another amount.", "percent_of_stacks_with_a_gap": 100.0, "channel_gap_ev": 3.154, "values": {"electron_barrier_ev": 2.386, "hole_barrier_ev": 0.084, "insulator_gap_ev": 5.624, "density_g_cm3": 3.062, "optical_permittivity": 3.646}, "standard_errors_of_sampling": {"electron_barrier_ev": 0.159, "hole_barrier_ev": 0.164, "insulator_gap_ev": 0.062, "density_g_cm3": 0.047, "optical_permittivity": 0.061}, "partly_crystallised_but_counted_with_the_rest": {"stacks": "0 of 10", "cells_of_the_glass": "0 of 6"}, "definitions": "The barrier for holes is the channel's valence edge less the insulator's, and that for electrons is the insulator's conduction edge less the channel's. By our own rule, the glass's valence edge passes over one filled level for every 20 anions, which in oxides usually puts it 0.2 to 0.7 eV under the highest, and with nitrogen can put it further. Its conduction edge passes over up to as many empty levels that are spread over fewer than ten atoms.", "run_times": ["r²SCAN and HSE06 on the channel's crystal in our DFT code (4 atoms): 11 s on 16 vCPUs (Intel Xeon).", "melt, quench and vibrations of the glass with PET-MAD, 6 runs (116 atoms): 2,148 to 4,333 s each on 4 vCPUs (AMD EPYC).", "r²SCAN relaxation of the glass in our DFT code, 6 runs (116 atoms): 137 to 401 s each on 16 vCPUs (AMD EPYC, Intel Xeon).", "levels of the glass in our DFT code, once with HSE06 and twice with dielectric-dependent PBE0, 6 runs (116 atoms): 233 to 393 s each on 16 vCPUs (AMD EPYC, Intel Xeon).", "melt and quench of the insulator on the channel with PET-MAD, 10 runs (297 atoms): 944 to 4,767 s each on 16 vCPUs (AMD EPYC, Intel Xeon).", "r²SCAN relaxation of the stack in our DFT code, 10 runs (387 atoms): 344 to 1,534 s each on 16 vCPUs (AMD EPYC, Intel Xeon)."]}